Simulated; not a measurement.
{"formula": "CsLiAc2O4", "space_group": "Cmcm", "property": "Bader charges", "method": {"name": "r²SCAN, with Bader's analysis of the density", "program": "our DFT code", "known_error": "In our tests on over 100 crystals, our DFT code's and VASP's mean charges of an element differed by 0.01 e in the median, and by about 0.3 e at most, in perchlorates, where our DFT code's match a calculation with all the electrons."}, "notes": ["A Bader charge is not an oxidation state: in a salt it's usually smaller, and in an alloy it also counts how the atoms share the space.", "Our own script averages the atoms' charges, and gives any maximum of the density on a bond between two like atoms of a non-metal or metalloid to those atoms.", "The values leave out spin–orbit coupling.", "The remaining notes are on the crystal's structure and ground state.", "The gap in r²SCAN is typically 20 to 30% too narrow, by our tests.", "With spin–orbit coupling a gap in r²SCAN is usually too narrow, so it needn't be nearer the real one than the gap without."], "structure": {"cell": {"a": 3.854, "b": 13.02, "c": 12.374}, "sites": [["Cs", "4c", 0, 0.1004, 0.25], ["Li", "4c", 0, 0.813, 0.25], ["Ac", "8f", 0, 0.3677, 0.0567], ["O", "4a", 0, 0, 0], ["O", "4c", 0, 0.3894, 0.25], ["O", "8f", 0, 0.2459, 0.6027]], "relaxed_in": "r²SCAN", "starting_structure": "a calculated one from the Alexandria database"}, "values": {"mean_charges_e": {"Cs": 0.79, "Li": 0.88, "Ac": 2.17, "O": -1.5}, "mean_basin_volumes_Å3": {"Cs": 34.4, "Li": 3.2, "Ac": 23.1, "O": 17.9}}, "ground_state": {"method": "r²SCAN", "program": "our DFT code", "energy_above_hull_meV_per_atom": 14, "magnetic_order": "none"}, "run_times": {"this_property": ["Our DFT code, r²SCAN single point with Bader charges (16 atoms, 180 k-points): 48 s on 4 vCPUs (Intel Xeon)."]}}